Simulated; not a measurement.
{"formula": "YSc2MgPd4", "space_group": "R-3m", "property": "relaxed structure and formation energy", "method": {"name": "r²SCAN", "program": "dft", "known_error": "On alloys and other crystals with few anions or none in our tests, it missed measured formation enthalpies by 0.05 eV per atom and volumes by 1.5% on average. Its competing phases and elements may have used any of our builds. Put on one zero, their energies agreed within 0.13 meV per atom in nine of ten, but about one magnetic run in fifty ended in another state."}, "notes": ["A learned potential took the relaxation's first steps, and DFT finished it. No distortion of lower symmetry was looked for, except any that an order of spins or orbitals brings, so the crystal may be unstable against one.", "The hull is built from a list of measured and predicted phases of these elements, in the same method. Most of those were relaxed by a learned potential and then loosely by DFT, which in a few left the potential's cell as it was.", "In our tests the cohesive energies of 22 transition metals missed by 0.4 eV per atom on average, and a compound carries its elements' errors in proportion.", "The states at the Fermi level are averaged over about 0.1 eV.", "A label such as Pd1 counts that element's sites, in the structure's order.", "Our list of phases has no other structure of this formula, so none was compared."], "values": {"formation_energy_eV_per_atom": -0.836, "energy_above_hull_meV_per_atom": 37, "cohesive_energy_eV_per_atom": 4.62, "band_gap_eV": 0.0, "states_at_fermi_level_per_eV_per_atom": 0.59, "unenhanced_sommerfeld_coefficient_mJ_per_K2_per_mol_of_atoms": 1.39, "density_g_per_cm3": 7.13, "volume_Å3_per_atom": 18.31, "magnetic_order": "none", "dimensions_of_bonding": 3, "is_polar": false, "nearest_neighbours_Å": {"Sc–Pd": 2.75, "Mg–Pd": 2.77, "Y–Pd": 2.89}, "neighbours": {"Y": "8 Pd (2 at 2.89 and 6 at 2.91 Å) and 6 Sc at 3.41 Å", "Sc": "8 Pd at 2.75 to 3.16 Å, 3 Mg at 3.24 Å and 3 Y at 3.41 Å", "Mg": "8 Pd (2 at 2.77 and 6 at 2.87 Å) and 6 Sc at 3.24 Å", "Pd1": "4 Sc (1 at 2.75 and 3 at 2.82 Å), 3 Mg at 2.87 Å, 1 Y at 2.89 Å and 6 Pd (3 at 3.25 and 3 at 3.32 Å)", "Pd2": "1 Mg at 2.77 Å, 4 Sc (3 at 2.88 and 1 at 3.16 Å), 3 Y at 2.91 Å and 6 Pd (3 at 3.25 and 3 at 3.47 Å)"}, "lowest_mixture_of_other_formulas": [{"formula": "Sc2MgPd3", "space_group": "P4/mmm", "share_of_atoms": 0.75, "formation_energy_eV_per_atom": -0.857, "structure_is_from": "Alexandria"}, {"formula": "YPd", "space_group": "Cmcm", "share_of_atoms": 0.25, "formation_energy_eV_per_atom": -0.921, "structure_is_from": "the Materials Project"}], "energy_above_that_mixture_meV_per_atom": 37}, "structure": {"cell": {"a": 4.682, "c": 23.155}, "sites": [["Y", "3a", 0, 0, 0], ["Sc", "6c", 0, 0, 0.2436], ["Mg", "3b", 0, 0, 0.5], ["Pd", "6c", 0, 0, 0.1249], ["Pd", "6c", 0, 0, 0.3803]], "relaxed_in": "r²SCAN", "before_relaxation": {"source": "a calculated one from the Alexandria database", "space_group": "R-3m", "cell": {"a": 4.703, "c": 23.358}, "sites": [["Y", "3a", 0, 0, 0], ["Sc", "6c", 0, 0, 0.2445], ["Mg", "3b", 0, 0, 0.5], ["Pd", "6c", 0, 0, 0.1255], ["Pd", "6c", 0, 0, 0.3798]]}}, "notes_on_the_results": {"notes": ["The formation energy is relative to hcp Y (ferromagnetic in r²SCAN, unlike the real metal; the moments lower that metal by about 40 meV per Y atom), hcp Sc (ferromagnetic in r²SCAN, unlike the real metal; the moments lower that metal by about 40 meV per Sc atom), hcp Mg and fcc Pd (ferromagnetic in r²SCAN, unlike the real metal; the moments lower that metal by about 10 meV per Pd atom).", "No lower state came from starting with parallel or opposed spins."]}, "run_times": {"relaxation_and_ground_state": ["The learned potential PET-MAD, first guess at the structure, which DFT may not use (8 atoms): 10 s on 4 vCPUs (Intel Xeon).", "r²SCAN single point, 9 runs: from 10 s (8 atoms, 256 k-points, light settings) to 37 s (16 atoms, 128 k-points, spin-polarised, light settings) on 4 vCPUs (Intel Xeon), summing to 3.1 min.", "r²SCAN single point, 2 runs (16 atoms, 128 k-points, spin-polarised, light settings): 10 to 29 s each on 16 vCPUs.", "r²SCAN relaxation (8 atoms, 256 k-points, 4 steps): 24 s on 4 vCPUs (Intel Xeon).", "r²SCAN single point with band energies (8 atoms, 338 k-points, bands at 154 k-points): 23 s on 4 vCPUs (Intel Xeon).", "Together these used 27 vCPU-minutes."]}}